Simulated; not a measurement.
{"formula": "NaBr·2H2O", "space_group": "P2_1/c", "property": "spin–orbit splittings at the band edges", "method": {"name": "r²SCAN with spin–orbit coupling", "program": "dft", "known_error": "In our tests on 11 semiconductors with no atom heavier than tellurium, r²SCAN's split-off energies were typically 5% under the measured ones (in Carrier and Wei, arXiv:cond-mat/0403409), while its gaps are usually too narrow, and its spin splittings have had only one test against measurement (Sakano et al., arXiv:1205.3005)."}, "notes": ["The bands, and so the gap, were made self-consistent with spin–orbit coupling, with no atom moved.", "The crystal has an inversion, which with time reversal keeps every level twofold, so no band's spins are split.", "The remaining notes are on the crystal's structure and ground state.", "The gap in r²SCAN+rVV10 is typically 20 to 30% too narrow, by our tests."], "structure": {"cell": {"a": 6.553, "b": 10.271, "c": 6.637, "beta": 115.31}, "sites": [["Na", "4e", 0.0099, 0.1674, 0.4533], ["O", "4e", 0.2073, 0.6851, 0.8303], ["O", "4e", 0.2211, 0.0115, 0.7234], ["H", "4e", 0.2183, 0.5969, 0.7807], ["H", "4e", 0.2434, 0.0405, 0.8714], ["H", "4e", 0.3609, 0.7036, 0.9373], ["H", "4e", 0.3707, 0.5135, 0.2392], ["Br", "4e", 0.2948, 0.1195, 0.2182]], "relaxed_in": "r²SCAN+rVV10", "starting_structure": "a calculated one from the Materials Project"}, "values": {"r²SCAN_gap_without_the_coupling_eV": 5.04, "r²SCAN_gap_with_the_coupling_eV": 4.94, "valence_top_at": "Γ", "conduction_bottom_at": "Γ", "valence_spin_splitting_meV": 0, "valence_spin_splitting_coefficient_α_eV_Å": 0, "conduction_spin_splitting_meV": 0, "conduction_spin_splitting_coefficient_α_eV_Å": 0}, "ground_state": {"method": "r²SCAN+rVV10", "program": "dft", "energy_above_hull_meV_per_atom": 0, "magnetic_order": "none"}, "notes_on_the_results": {"notes": ["Without the coupling, neither edge is a threefold level that lies clear of the other bands, so no split-off energy is given."]}, "run_times": {"this_property": ["r²SCAN single point (32 atoms, 24 k-points): 12 s on 4 vCPUs (AMD EPYC).", "r²SCAN single point (32 atoms, 96 k-points): 10 s on 16 vCPUs (AMD EPYC).", "r²SCAN single point with band energies, 3 runs (32 atoms, 24 k-points): from 6 s (bands at 20 k-points) to 9 s (bands at 86 k-points) on 16 vCPUs (AMD EPYC), summing to 23 s.", "r²SCAN+SOC single point with band energies (32 atoms, 24 k-points, with a search for the band edges over many further k-points): 26 s on 16 vCPUs (AMD EPYC).", "Together these used 17 vCPU-minutes."]}}